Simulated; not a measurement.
{"formula": "C20H10F8O4", "space_group": "P-1", "property": "band gap", "method": {"name": "HSE06, without phonons or spin–orbit coupling, but for the values that name the coupling", "program": "dft", "known_error": ""}, "notes": ["Coordinates of k are in the reciprocal axes of the conventional cell."], "caution": "The crystal's structure or ground state is in some doubt; see the notes after the results.", "values": {"band_gap_eV": 3.29, "gap_type": "indirect", "valence_top_at": "zone-boundary point k = (0.5, −0.5, 0)", "conduction_bottom_at": "zone-boundary point k = (0, 0, 0.5)", "least_direct_gap_eV": 3.43, "least_direct_gap_at": "zone-boundary point k = (0, 0, 0.5)", "band_gap_with_spin_orbit_eV": 3.29}, "structure": {"cell": {"a": 4.45, "b": 5.555, "c": 17.761, "alpha": 93.5, "beta": 95.01, "gamma": 102.27}, "sites": [["C", "2i", 0.0621, 0.1125, 0.4837], ["C", "2i", 0.2707, 0.1261, 0.4327], ["C", "2i", 0.303, 0.5344, 0.1128], ["C", "2i", 0.2879, 0.4526, 0.6892], ["C", "2i", 0.3092, 0.7125, 0.8106], ["C", "2i", 0.3893, 0.3608, 0.4014], ["C", "2i", 0.3872, 0.3383, 0.0748], ["C", "2i", 0.4078, 0.6044, 0.1885], ["C", "2i", 0.3966, 0.5179, 0.7715], ["C", "2i", 0.4159, 0.7831, 0.8859], ["H", "2i", 0.0164, 0.7228, 0.4983], ["H", "2i", 0.0371, 0.4177, 0.6792], ["H", "2i", 0.3023, 0.2821, 0.0161], ["H", "2i", 0.3558, 0.9661, 0.414], ["H", "2i", 0.3668, 0.2921, 0.6673], ["O", "2i", 0.3143, 0.5549, 0.4169], ["O", "2i", 0.4047, 0.6642, 0.6483], ["F", "2i", 0.1166, 0.6606, 0.0767], ["F", "2i", 0.1188, 0.8352, 0.7747], ["F", "2i", 0.3123, 0.7919, 0.223], ["F", "2i", 0.3208, 0.9702, 0.9207]], "relaxed_in": "r²SCAN+rVV10", "starting_structure": "a measured one from the Crystallography Open Database"}, "ground_state": {"method": "r²SCAN+rVV10", "program": "dft", "energy_above_hull_meV_per_atom": 333, "band_gap_eV": 2.44, "magnetic_order": "none"}, "notes_on_the_results": {"notes": ["Spin–orbit coupling doesn't change the gap in r²SCAN on this structure, and so is taken not to change HSE06's.", "The remaining notes are on the crystal's structure and ground state.", "Its volume ends 10% smaller and its cell's a ends 13% shorter than in the measured structure from which it began. The calculation leaves out thermal and zero-point expansion."]}, "run_times": {"this_property": ["HSE06 single point with band energies (42 atoms, 24 k-points, bands at 5 k-points): 43 s on 32 vCPUs (Intel Xeon).", "r²SCAN single point, 2 runs (42 atoms): 6 s (24 k-points) and 21 s (98 k-points) on 16 vCPUs.", "r²SCAN single point with band energies, 3 runs (42 atoms, 24 k-points): from 12 s (bands at 29 k-points) to 28 s (bands at 95 k-points) on 16 vCPUs (Intel Xeon), summing to 56 s.", "r²SCAN+SOC single point with band energies (42 atoms, 24 k-points, with a search for the band edges over many further k-points): 25 s on 16 vCPUs (Intel Xeon).", "Together these used 52 vCPU-minutes.", "Of these, the runs added for a study of the band edges with spin–orbit coupling (methods run: r²SCAN, r²SCAN+SOC) used 29 vCPU-minutes.", "A calculation may also rest on runs that weren't added for it."]}}